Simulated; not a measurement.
{"formula": "Th3Ni4Si4", "space_group": "Immm", "property": "relaxed structure and formation energy", "method": {"name": "r²SCAN", "program": "our DFT code", "known_error": "On alloys and other crystals with few anions or none in our tests, it missed measured formation enthalpies by 0.05 eV per atom and volumes by 1.5% on average. Its competing phases and elements may have used any of our builds. Put on one zero, their energies agreed within 0.13 meV per atom in nine of ten, but about one magnetic run in fifty ended in another state."}, "notes": ["A learned potential took the relaxation's first steps, and DFT finished it. No distortion of lower symmetry was looked for, except any that an order of spins or orbitals brings, so the crystal may be unstable against one.", "The values with spin–orbit coupling rest on a further run, with no atom moved. All the others leave it out. In our tests on ThN and ThTe, the coupling raised the formation energy by 0.01 eV per atom in our DFT code, but by 0.06 and 0.03 in VASP.", "The hull is built from a list of measured and predicted phases of these elements, in the same method. Most of those were relaxed by a learned potential and then loosely by DFT, which in a few left the potential's cell as it was.", "In our tests the cohesive energies of 22 transition metals missed by 0.4 eV per atom on average, and a compound carries its elements' errors in proportion.", "In our tests the cohesive energies of Th to Cm missed by up to 1 eV per atom.", "The states at the Fermi level are averaged over about 0.1 eV.", "A label such as Th1 counts that element's sites, in the structure's order.", "The formation energy is relative to fcc Th, ferromagnetic fcc Ni and diamond Si.", "Our list of phases has no other structure of this formula, so none was compared.", "Thorium has no stable isotope, so this crystal is radioactive."], "values": {"formation_energy_eV_per_atom": -0.864, "energy_above_hull_meV_per_atom": 0, "cohesive_energy_eV_per_atom": 5.87, "band_gap_eV": 0.0, "states_at_fermi_level_per_eV_per_atom": 0.6, "unenhanced_sommerfeld_coefficient_mJ_per_K2_per_mol_of_atoms": 1.41, "density_g_per_cm3": 8.89, "volume_Å3_per_atom": 17.7, "magnetic_order": "none", "formation_energy_with_spin_orbit_eV_per_atom": -0.873, "band_gap_with_spin_orbit_eV": 0.0, "states_at_fermi_level_with_spin_orbit_per_eV_per_atom": 0.6, "dimensions_of_bonding": 3, "is_polar": false, "nearest_neighbours_Å": {"Ni–Si": 2.3, "Th–Ni": 3.02}, "neighbours": {"Th1": "4 Ni at 3.06 Å and 8 Si at 3.14 Å", "Th2": "8 Ni (2 at 3.02, 2 at 3.08 and 4 at 3.16 Å) and 6 Si (4 at 3.09 and 2 at 3.10 Å) [1 more Si at 3.45 Å]", "Ni1": "4 Si (2 at 2.36 and 2 at 2.38 Å), 4 Ni at 2.90 Å and 4 Th (2 at 3.02 and 2 at 3.08 Å)", "Ni2": "3 Si (2 at 2.30 and 1 at 2.35 Å) and 6 Th (2 at 3.06 and 4 at 3.16 Å)", "Si1": "2 Ni at 2.30 Å, 1 Si at 2.43 Å and 6 Th (2 at 3.10 and 4 at 3.14 Å)", "Si2": "5 Ni (1 at 2.35, 2 at 2.36 and 2 at 2.38 Å) and 4 Th at 3.09 Å [1 more Th at 3.45 Å]"}, "lowest_mixture_of_other_formulas": [{"formula": "ThNiSi", "space_group": "I4_1md", "share_of_atoms": 0.545, "formation_energy_eV_per_atom": -0.834, "structure_is_from": "the Materials Project"}, {"formula": "ThNi2Si2", "space_group": "P4/nmm", "share_of_atoms": 0.455, "formation_energy_eV_per_atom": -0.87, "structure_is_by_analogy": true}], "energy_above_that_mixture_meV_per_atom": -14}, "structure": {"cell": {"a": 4.087, "b": 4.109, "c": 23.196}, "sites": [["Th", "2a", 0, 0, 0], ["Th", "4j", 0.5, 0, 0.1525], ["Ni", "4i", 0, 0, 0.2485], ["Ni", "4j", 0.5, 0, 0.4024], ["Si", "4i", 0, 0, 0.4476], ["Si", "4j", 0.5, 0, 0.3012]], "relaxed_in": "r²SCAN", "before_relaxation": {"source": "a calculated one from the Open Quantum Materials Database", "space_group": "Immm", "cell": {"a": 4.096, "b": 4.1, "c": 23.33}, "sites": [["Th", "2a", 0, 0, 0], ["Th", "4j", 0.5, 0, 0.1512], ["Ni", "4i", 0, 0, 0.2487], ["Ni", "4j", 0.5, 0, 0.4021], ["Si", "4i", 0, 0, 0.4481], ["Si", "4j", 0.5, 0, 0.3015]]}}, "notes_on_the_results": {"notes": ["The ThNi₂Si₂ in the mixture lies 14 meV per atom below a measured form, which is in space group I4/mmm (COD 2310521).", "The relaxed crystal is itself among the listed phases, one built by analogy with a form of Ce₃Ni₄Si₄.", "No lower state came from starting with parallel or opposed spins."]}, "run_times": {"relaxation_and_ground_state": ["The learned potential PET-OMat, first guess at the structure, which DFT may not use (11 atoms): 6 s on 4 vCPUs (Intel Xeon).", "Our DFT code, r²SCAN single point, 6 runs (11 atoms): from 14 s (200 k-points, light settings) to 41 s (200 k-points, spin-polarised, light settings) on 4 vCPUs (Intel Xeon), summing to 2.6 min.", "Our DFT code, r²SCAN single point, 5 runs: from 14 s (11 atoms, 560 k-points) to 37 s (22 atoms, 100 k-points, spin-polarised, light settings) on 16 vCPUs (Intel Xeon), summing to 2.3 min.", "Our DFT code, r²SCAN relaxation (11 atoms, 200 k-points, 6 steps): 12 s on 16 vCPUs (Intel Xeon).", "Our DFT code, r²SCAN single point with band energies (11 atoms, 240 k-points, bands at 186 k-points): 20 s on 16 vCPUs (Intel Xeon).", "Our DFT code, r²SCAN single point with density of states (11 atoms, 147 k-points, 1,176-point k-mesh for the density of states): 13 s on 16 vCPUs (Intel Xeon).", "Our DFT code, r²SCAN+SOC single point with density of states (11 atoms, 147 k-points, 1,176-point k-mesh for the density of states): 49 s on 16 vCPUs (Intel Xeon).", "Together these used 72 vCPU-minutes."]}}